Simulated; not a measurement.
{"property": "adsorption energy", "adsorbate": "SiHCl3", "adsorbate_name": "trichlorosilane", "adsorbate_formula": "HCl3Si", "surface": "TiN(111), with a full layer of O in the places of the next N, and H on one O in three", "series": ["Adsorption of the chlorosilanes on TiN(111), with a full layer of O in the places of the next N, and H on one O in three, changing the number of Cl", "Adsorption of SiHCl3 on the metals, nitrides and oxides that meet in selective deposition, changing the surface", "Adsorption of SiHCl3 on TiN(111), changing how the surface is ended"], "definition": "The energy of the slab with one adsorbate, less those of the relaxed clean slab and the free adsorbate, so that a negative one means binding. It has no zero-point, thermal or spin–orbit term.", "method": "Plane-wave PAW DFT, with a dipole correction and Gaussian smearing of 0.2 eV, extrapolated to none. r²SCAN+rVV10 relaxed the slabs at a cutoff of 570 eV with a shifted 2×2 mesh, and their energies are single points with a shifted 3×3 mesh. rev-vdW-DF2 and vdW-DF2 each relaxed the lowest structure and its references again, with no search of its own (so a looser form may be lower in it) and with the slab scaled to its own lattice, at 510 eV (570 for vdW-DF2). The free adsorbate is in a box, at Γ with 0.01 eV of smearing. The DFT code's cutoffs are the middle of a smooth edge, and its single points have its search for lower electronic states. The slab's runs have no spin.", "slab": "The slab was cut from the bulk crystal, with 7 atomic layers, of which 4 are Ti. The lowest 3 are held at the bulk's places. A held layer of O covers its back. Its cell has 48 Ti, 36 N, 24 O and 4 H, and one adsorbate on one side, which is 1.08 per nm².", "search": "The learned potential PET-MAD with D3 and another learned potential proposed poses from 208 starts and 48 further moves. DFT took a few steps in 10 trials, and went on to relax 4. The search was for the whole molecule, and didn't look for its reactions, whose products may lie much lower. Starts were put in contact, so a barrier may lie between the gas and a structure here.", "known_errors": "This sort of face wasn't checked against measurements. On others r²SCAN+rVV10 mostly bound small adsorbates too strongly, with mean errors of 23% for atoms, radicals and CO on bare metals, 31% for other molecules there and 41% on bare conducting compounds. Against the RPA on its own structures, on Cu, Ru, Mo and TiN, r²SCAN+rVV10 bound molecules more strongly by 0.42 eV on average (44%, in 38 cases), and atoms and radicals by 0.45 eV (12%, in 17). rev-vdW-DF2 did so by 21% and 13%. In 70 random cases, two searches that were at least as thorough as this one differed by over 0.05 eV in five (by up to 1.2 eV, or about 50%), and in a sixth only one of them found a minimum with the molecule whole. So a lower structure is missed in a few per cent or more. In 25 cases, 1.3 to 2 times the area moved the energy by 0.02 eV on average (1%), and 0.19 at most. On ten metallic faces two more held layers moved CO's and O's energies by 0.06 eV on average (2%), and by 0.13 at most.", "notes": ["The full, ordered layer is an idealised ending."], "adsorption_energy_eV": {"r²SCAN+rVV10": -0.51, "rev-vdW-DF2": -0.44, "vdW-DF2": -0.48}, "agreement": "The 3 functionals agree on the sign. They span 0.07 eV, or 14% of r²SCAN+rVV10's value.", "log10_of_the_desorption_rate_per_s": {"about": "Only an estimate, which takes the binding energy for the barrier. Its prefactor of 1e16 per second is assumed, and could be off by two or three powers of ten. Each 0.1 eV of error in the energy is about another, and r²SCAN+rVV10 mostly binds too strongly, so the true rate is probably higher, and may lie outside the range. A reaction may come first.", "150 °C": {"r²SCAN+rVV10": 10, "range_over_the_functionals": [10, 11]}, "300 °C": {"r²SCAN+rVV10": 12, "range_over_the_functionals": [12, 12]}}, "in_r²SCAN+rVV10": {"geometry": {"about": "A bond here is a distance within 0.4 Å of the sum of two covalent radii, or 0.3 Å with H.", "binding": "No atom of it is within bonding distance of the surface, and it has no ordinary hydrogen bond.", "pair_that_comes_nearest_to_a_bond_ang": {"adsorbate Cl to surface H": 2.66}, "height_of_its_lowest_Cl_over_the_outermost_O_ang": 2.89, "its_most_changed_bonds_free_and_adsorbed_ang": {"Si–Cl": [[2.03, 2.031], [2.03, 2.031], [2.03, 2.031]], "Si–H": [[1.466, 1.467]]}, "largest_move_in_the_slab_but_for_H_ang": {"O": 0.01}, "shortest_distance_to_its_periodic_images_ang": 7.31}, "parts_of_the_energy_eV": {"straining_the_slab": 0.0, "straining_the_adsorbate": 0.0, "joining_the_two_in_those_shapes": -0.51}, "rVV10's_term_within_the_whole_eV": -0.34, "bader_charges_e": {"net_on_the_adsorbate's_atoms": 0.02}, "dipole_of_the_free_adsorbate_debye": 0.76, "work_function_clean_and_covered_eV": [3.53, 3.33], "vibrations": {"about": "Harmonic and unscaled. The slab is fixed. Modes against the surface are rough, and those under 100 cm⁻¹ aren't listed.", "free_per_cm": [2303, 805, 803, 595, 593, 489, 250, 173, 173], "adsorbed_per_cm": [2295, 804, 804, 590, 590, 484, 241, 174, 174], "change_of_zero_point_energy_on_adsorption_eV": 0.01}, "other_relaxed_structures": [{"binding": "No atom of it is within bonding distance of the surface. It accepts 1 hydrogen bond.", "energy_from_the_same_zero_eV": -0.49}], "structure": {"about": "In Å, from the slab's nearest atom, with z along the outward normal.", "cell_ang": [[10.347, 0.0, 0.0], [-5.174, 8.961, 0.0], [0.0, 0.0, 31.0]], "adsorbate": ["Si 0.02 2.93 2.51", "H 0.02 2.93 3.98", "Cl -1.22 1.46 1.86", "Cl 1.91 2.60 1.86", "Cl -0.64 4.74 1.86"], "nearest_atoms_of_the_slab": ["H 0.00 0.00 0.00", "H -2.55 4.44 0.00", "H 2.57 4.42 0.00", "O 2.60 1.46 -1.08", "O -2.58 1.47 -1.08", "O 0.01 5.95 -1.08", "O 0.01 -0.02 -0.96", "O -2.57 4.45 -0.96", "O 2.60 4.45 -0.96", "O 0.01 2.96 -1.07"]}}, "as_the_other_functionals_relaxed_it": {"rev-vdW-DF2": {"lattice_longer_by_percent": 0.1, "distance_from_its_Cl_to_H_ang": 2.66}, "vdW-DF2": {"lattice_longer_by_percent": 2.5, "distance_from_its_Cl_to_H_ang": 2.72}}, "orbital_levels_from_the_vacuum_eV": {"about": "An empty level within 1.2 eV of the vacuum is left out.", "r²SCAN+rVV10": {"free_adsorbate": {"highest_filled": -8.33}}}, "runs_below": "They are those on the slab with its adsorbate, and any that ran out of memory. The references' had like inputs, and are left out with their warnings. The first steps were stopped after six on purpose, which the DFT code can call a failure.", "run_times": ["relaxations with a learned potential, and not DFT (117 atoms): 20 s on one shared H100.", "search for poses with the learned potential PET-MAD-S 1.6.0 and D3 (117 atoms): 968 s on 16 vCPUs (AMD EPYC).", "r²SCAN+rVV10 first steps from several poses in the DFT code, 3 runs (117 atoms): 695 to 1,284 s each on 8 vCPUs (AMD EPYC, Intel Xeon).", "r²SCAN+rVV10 relaxation, 4 runs (117 atoms): 127 to 626 s each on 8 vCPUs (AMD EPYC, Intel Xeon).", "r²SCAN+rVV10 forces at displaced structures, for vibrations, in the DFT code (117 atoms): 2,405 s on 8 vCPUs (AMD EPYC).", "run in the DFT code that needed more memory, 2 runs: 444 to 793 s each on 8 vCPUs (AMD EPYC, Intel Xeon).", "r²SCAN+rVV10 single point (117 atoms): 386 s on 16 vCPUs (AMD EPYC).", "r²SCAN+rVV10 single point, 3 runs (117 atoms): 416 to 434 s each on 8 vCPUs (AMD EPYC).", "rev-vdW-DF2 relaxation (117 atoms): 291 s on 8 vCPUs (AMD EPYC).", "rev-vdW-DF2 single point (117 atoms): 380 s on 8 vCPUs (Intel Xeon).", "vdW-DF2 relaxation (117 atoms): 1,545 s on 8 vCPUs (Intel Xeon).", "vdW-DF2 single point (117 atoms): 72 s on 16 vCPUs (AMD EPYC)."]}